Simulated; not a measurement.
{"property": "binding of a point defect to a dislocation", "host": "AlAs", "host_structure": "zinc-blende", "dislocation": "30° Shockley partial", "burgers_vector": "1/6⟨112⟩, 2.32 Å long", "line": "⟨110⟩", "glide_plane": "{111}", "core": "Al core", "form": "glide set, with its core atoms paired along the line", "defect": "In in place of As", "series": ["Substitutes for As, and its vacancy, at the 30° Shockley partial (Al core) in AlAs, by defect", "In in place of As at the dislocations of AlAs, by dislocation"], "definition": "The defect's energy in the perfect crystal less that at its best place found at the core, each over the same cell without it, so that a positive value means attraction. The defect is defined by the atoms added and removed, and may take any shape. The main value has the Fermi level at the middle of each method's own gap, and on each side the charge that HSE06 makes stable there, among those found. The cores' own bands keep their filling.", "cell": "A periodic cell of 576 atoms, 16.1 Å long along the line, has two straight dislocations of opposite sign, joined by a ribbon of intrinsic stacking fault. Each lies 19 Å from the nearest other, and the cell was strained to cancel its mean stress, except along the line. The two cores are chemically unlike, and can carry opposite charges, which shifts each one's electrostatic potential. One dislocation takes the defect.", "method": "Plane-wave PAW DFT in our DFT code, at 0 K, with no vibrations or spin–orbit coupling. Every run has a cutoff of 330 eV (the middle of its fade, and below the program's default for many elements), with our DFT code's larger frozen core for As, and Gaussian smearing of 0.01 eV. r²SCAN relaxed the structures, at its own lattice. The values in HSE06 and a dielectric-dependent r²SCAN hybrid (12.1% exact exchange, which is 1/ε∞ in r²SCAN) are single points on those. Each supercell's energy follows our DFT code's search for lower electronic states, magnetic ones included. The reference is a perfect supercell of 576 atoms with the same length along the line. Forces are under 0.02 eV/Å, at the k-point (¼, ¼, ¼). Charged cells have Kumagai and Oba's correction, with r²SCAN's static permittivity (a mean of 10.3), and the two cells are aligned by the potential at the atoms farthest from the cores. A charge counts only where our own test finds its carriers bound to the defect, and not spread through the cell or along a core. A carrier that only a hybrid's own relaxation would trap is missed.", "search": "At the core the learned potential PET-MAD made 68 relaxations, from unlike sites and from random leaps. At each charge of the main search another learned potential relaxed 48 starts. DFT relaxed 29 structures: the lowest of those and some sites picked for their strain or bonding, and at other charges its own lowest and some with a bond opened, and some for their likeness to the crystal's best. The perfect crystal was searched likewise, with 16 in DFT.", "known_errors": "This kind of calculation missed its small check against measurements. In Si, r²SCAN binds neutral O 44% and neutral B 90% more strongly than measured, and neutral Au 53% more weakly, though measurements average over sites. A weaker check of sites, mostly against images of nitride alloys, passed with 9 of 10: in eight cases in GaN, AlN and diamond (four from one experiment) r²SCAN puts the solute on the observed side of the core, as its size alone would, and in GaN it picks the dislocation that gathers more Al, but not the one that gathers more Mg. Binding energies in other hosts, and the charge levels, are unchecked. In 15 repeats, a cell with 1.8 times the atoms changed r²SCAN's binding by 0.025 eV (3%) on average, and by up to 0.08 eV (20%) for a charged dopant in GaAs. In 5, a longer line changed it by 0.016 eV (1%) on average. In 29 random cases, two searches from different seeds, one twice as wide and neither with exchanges of atoms, gave main values within 0.05 eV in 25. For a vacancy and an interstitial in SiC they differed by 0.6 and 0.7 eV (19 and 66%). In 6 cases the energy at some charge differed by over 0.1 eV, so the other charges and the levels are less sure. On 67 bindings in 14 semiconductors, r²SCAN in VASP differed by 0.024 eV (2%) on average, and at most by 0.18 eV (43%), for Cu in InP. That leaves out five in which VASP ended in another spin state, and those in which it gave no value. In 58 tests of r²SCAN, PBEsol and RPBE on small cells, these settings gave forces within 0.5% of those at 600 eV with the default cores.", "charge": {"at_the_core": 0, "in_the_perfect_crystal": 0}, "binding_energy_eV": {"r²SCAN": 1.22, "HSE06": 1.27, "dielectric-dependent r²SCAN hybrid": 1.23}, "agreement": "All find attraction. They span 0.05 eV, or 4% of their mean size.", "by_charge": {"+3": {"r²SCAN at the core": "4 Al at 2.60–2.78 Å, 1.0 μB, but not stable while the clean core is neutral, so the core itself may hold these carriers", "r²SCAN in the perfect crystal": "4 Al at 2.74–3.12 Å, 1.0 μB, and metastable, as freeing carriers to a band gains 0.21 eV"}, "+2": {"r²SCAN at the core": "4 Al at 2.67–2.80 Å, 0.0 μB, but not stable while the clean core is neutral, so the core itself may hold these carriers", "r²SCAN in the perfect crystal": "4 Al at 2.60–3.08 Å, 0.0 μB, and metastable, as freeing carriers to a band gains 0.16 eV"}, "+1": {"r²SCAN at the core": "4 Al at 2.57–2.75 Å, 1.0 μB", "r²SCAN in the perfect crystal": "4 Al at 2.73 Å, 3.0 μB", "binding_eV": {"r²SCAN": 1.26, "HSE06": 1.29}}, "0": {"r²SCAN at the core": "5 Al at 2.51–3.06 Å, 0.0 μB", "r²SCAN in the perfect crystal": "4 Al at 2.59–2.71 Å, 2.0 μB", "binding_eV": {"r²SCAN": 1.22, "HSE06": 1.27}}, "−1": {"r²SCAN at the core": "not calculated", "r²SCAN in the perfect crystal": "4 Al at 2.54–2.67 Å, 1.0 μB"}, "−2": {"r²SCAN at the core": "changes the other dislocation's bonds, probably by passing carriers to it", "r²SCAN in the perfect crystal": "4 Al at 2.51 Å, 0.0 μB"}}, "charge_levels": {"about": "Transitions between the charges that count, in eV above the perfect crystal's valence edge, so with no shallow, hydrogen-like ones. HSE06 has only the charges that r²SCAN makes stable, or nearly so, in or near its gap, at the core or in the crystal. The core's are given only within the window in which the clean core stays neutral, as judged by the clean array's bands and by opening a bond to trap two carriers.", "r²SCAN": {"crystal's_gap": 1.81, "in_the_perfect_crystal": {"+1/0": 0.74, "0/−1": 1.14, "−1/−2": 1.57}, "window": [0.69, 1.4], "at_the_core": {"+1/0": 0.77}, "binding_eV_with_the_Fermi_level_at_the_window's_ends": [1.26, 0.96]}, "HSE06": {"crystal's_gap": 2.09, "in_the_perfect_crystal": {"+3/+2": 0.07, "+2/+1": 0.1, "+1/0": 0.93, "0/−1": 1.32, "−1/−2": 1.75}, "window": [0.86, 1.83], "at_the_core": {"+1/0": 0.95}, "binding_eV_with_the_Fermi_level_at_the_window's_ends": [1.29, 0.68]}}, "by_place": {"about": "r²SCAN's binding at each unlike place that it relaxed, with the charge 0 there and in the perfect crystal.", "columns": ["x from the core's middle (Å)", "y", "the clean site's volume (% over the crystal's)", "nearest atoms", "binding (eV)"], "rows": [[2.1, -0.5, 0.3, "5 Al at 2.51–3.06 Å, with 0 μB, for 2 in the crystal", 1.22], [2.1, -0.5, 8.7, "4 Al at 2.61–2.69 Å, with 0 μB, for 2 in the crystal", 1.1], [-1.8, -0.5, -0.8, "5 Al at 2.50–3.00 Å, with 0 μB, for 2 in the crystal", 1.08], [-0.3, -3.2, 4.3, "4 Al at 2.61–2.90 Å, with 0 μB, for 2 in the crystal", 0.8], [8.8, -10.3, 0.0, "4 Al at 2.59–2.70 Å", 0.03, "between the dislocations"], [-1.0, 6.2, -2.2, "4 Al at 2.55–3.17 Å, with 0 μB, for 2 in the crystal", -0.08]]}, "structures_in_r²SCAN": {"about": "Of the main states. Atoms are given in Å from the guest, with z along the line, and at the core y normal to {111}. The crystal's nearest neighbours are 2.46 Å apart. A Löwdin charge depends on its basis, and suits only a comparison of the two places.", "clean_core": {"period_ang": 8.03, "in_8.03_ang_of_line": {"rings_of_3_4_5_or_7_atoms": {"5": 3}, "atoms_without_their_four_usual_neighbours": {"Al bonded to 1 Al and 3 As": 2}}, "shortest_and_longest_bonds_ang": {"Al–As": [2.41, 2.56], "Al–Al": [2.59, 2.59]}, "least_and_greatest_bond_angle_deg": [87, 128]}, "at_the_core": {"ang_from_the_core's_middle": 2.2, "side": "away from the extra half-plane (stretched)", "clean_site's_Voronoi_volume_percent_over_the_crystal's": 0.3, "clean_site's_neighbours": {"Al": 4}, "electron's_potential_energy_at_the_clean_site_over_the_far_atoms'_eV": 0.3, "nearest_atoms": "5 Al at 2.51–3.06 Å", "ang_off_its_site": 0.43, "host_atoms_that_moved_over_0.3_bonds": 0, "Lowdin_charge_e": -0.43, "moment_added_to_the_cell_muB": 0.0, "atoms": ["In 0.00 0.00 0.00", "Al -2.08 1.21 0.71", "Al -0.28 -2.54 -0.16", "Al 1.45 0.94 -1.89", "Al 1.00 1.05 2.31", "Al -1.70 1.03 -2.32", "As 0.06 0.07 -3.79", "As 0.93 -3.23 1.92", "As 1.49 3.39 -1.45", "As 3.34 0.10 2.22", "As 0.99 -3.32 -2.12", "As 3.68 0.02 -1.84", "As -2.01 3.60 0.87", "As -2.65 -3.26 -0.47", "Al 0.34 4.23 0.60", "As -4.14 0.07 1.24", "As -0.08 0.13 4.34"]}, "in_the_perfect_crystal": {"nearest_atoms": "4 Al at 2.59–2.71 Å", "ang_off_its_site": 0.1, "host_atoms_that_moved_over_0.3_bonds": 0, "Lowdin_charge_e": -0.22, "moment_added_to_the_cell_muB": 2.0, "guest's_Hirshfeld_moment_muB": 0.61, "relaxation_volume_from_the_cell's_pressure_ang3": 14.8, "atoms": ["In 0.00 0.00 0.00", "Al 0.12 -2.58 -0.15", "Al -1.21 1.04 2.04", "Al -1.22 0.97 -2.21", "Al 2.54 0.93 -0.08", "As 0.02 0.08 3.96", "As -2.27 -3.25 -0.07", "As 1.21 -3.27 1.95", "As -3.48 0.08 1.97", "As 3.54 0.04 1.97", "As -3.48 0.05 -2.07", "As 0.05 0.05 -4.10", "As 2.36 3.37 -0.06", "As 3.55 0.04 -2.11", "As -1.14 3.40 -2.08", "As 1.25 -3.33 -2.16", "As -1.16 3.47 2.00"]}}, "run_times": ["r²SCAN relaxation of the host alone in the dipole's cell, with a search for lower electronic states, in our DFT code (576 atoms): 28 s on one H100.", "a search of a defect's sites and shapes, with the learned potential PET-MAD, 2 runs (576 atoms): 152 to 207 s each on 16 vCPUs (Intel Xeon).", "r²SCAN relaxation of the defect in the dipole's cell, with a search for lower electronic states, in our DFT code, 29 runs (576 atoms): 32 to 292 s each on one H100.", "relaxations with a learned potential, and not DFT, 11 runs (576 atoms): 5 to 12 s each on one shared H100.", "r²SCAN relaxation of the host after the guest has left, in the dipole's cell, with a search for lower electronic states, in our DFT code (576 atoms): 39 s on one H100.", "HSE06 single point of the defect in the dipole's cell, with a search for lower electronic states, in our DFT code, 5 runs (576 atoms): 48 to 59 s each on one H100.", "HSE06 single point of the host alone in the dipole's cell, with a search for lower electronic states, in our DFT code (576 atoms): 48 s on one H100.", "r²SCAN relaxation of carriers that the clean core traps, in the dipole's cell, with a search for lower electronic states, in our DFT code, 2 runs (576 atoms): 27 to 141 s each on one H100.", "HSE06 single point of carriers that the clean core traps, in the dipole's cell, with a search for lower electronic states, in our DFT code (576 atoms): 49 s on one H100.", "dielectric-dependent r²SCAN hybrid single point of the defect in the dipole's cell, with a search for lower electronic states, in our DFT code (576 atoms): 72 s on one H100.", "dielectric-dependent r²SCAN hybrid single point of the host alone in the dipole's cell, with a search for lower electronic states, in our DFT code (576 atoms): 67 s on one H100.", "r²SCAN relaxation of the host alone in the perfect supercell, with a search for lower electronic states, in our DFT code (576 atoms): 24 s on one H100.", "r²SCAN relaxation of the defect in the perfect supercell, with a search for lower electronic states, in our DFT code, 16 runs (576 atoms): 30 to 410 s each on one H100.", "HSE06 single point of the defect in the perfect supercell, with a search for lower electronic states, in our DFT code, 6 runs (576 atoms): 50 to 247 s each on one H100.", "HSE06 single point of the host alone in the perfect supercell, with a search for lower electronic states, in our DFT code (576 atoms): 50 s on one H100.", "dielectric-dependent r²SCAN hybrid single point of the defect in the perfect supercell, with a search for lower electronic states, in our DFT code (576 atoms): 116 s on one H100.", "dielectric-dependent r²SCAN hybrid single point of the host alone in the perfect supercell, with a search for lower electronic states, in our DFT code (576 atoms): 72 s on one H100."]}